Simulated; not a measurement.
{"formula": "CuTi2O5", "space_group": "C2/c", "property": "altermagnetism and spin splitting", "method": {"name": "r²SCAN+U (U = 3 eV on Cu and 1.4 eV on Ti)", "program": "dft", "known_error": "Its classing of a given order agreed with a second analysis for all 137 antiferromagnets in our tests, and r²SCAN overstated the largest splitting by 40% in the one metal that we set against photoemission (Yang et al., arXiv:2405.12575)."}, "notes": ["A mean splitting is over a k-mesh with points where symmetry allows no splitting, which in our tests made it typically 5% too low, and can hide most of a small one.", "The search can miss an order that alternates from cell to cell, which would be no altermagnet. In our tests on 166 altermagnets that such a search had put below all other sorts of order, a missed one cut that lead by over 25% in a quarter of them, and lay below the altermagnet in two.", "The remaining notes are on the crystal's structure and ground state.", "In our tests on ten oxides and oxychlorides of divalent Cu, the gap in r²SCAN with a U missed measured ones by 0.4 eV on average, and was from 1.0 too narrow to 0.4 too wide.", "r²SCAN+U can choose the wrong magnetic order, or give one to a crystal that really has none."], "values": {"is_altermagnet": true, "largest_spin_moment_within_a_sphere_μB": 0.71, "wave_type": "d", "mean_splitting_in_the_top_1_eV_of_filled_states_eV": 0.052, "mean_splitting_in_the_bottom_1_eV_of_empty_states_eV": 0.031, "largest_splitting_in_those_filled_states_eV": 0.307, "is_clearly_below_other_sorts_of_order": false, "best_other_order_less_best_altermagnet_meV_per_magnetic_atom": 0.0}, "structure": {"cell": {"a": 10.345, "b": 5.025, "c": 6.914, "beta": 109.07}, "sites": [["Cu", "4a", 0, 0, 0], ["Ti", "8f", 0.1347, 0.4811, 0.2233], ["O", "4e", 0, 0.1966, 0.25], ["O", "8f", 0.0812, 0.3503, 0.9425], ["O", "8f", 0.2058, 0.1915, 0.6676]], "relaxed_in": "r²SCAN+U (U = 3 eV on Cu and 1.4 eV on Ti)", "starting_structure": "a calculated one from the Open Quantum Materials Database"}, "ground_state": {"method": "r²SCAN+U", "program": "dft", "energy_above_hull_meV_per_atom": 57, "magnetic_order": "antiferromagnetic"}, "notes_on_the_results": {"notes": ["In the calculated order, spins are opposed in all of the Cu–Cu pairs at 3.46 Å. The real crystal's pattern can be another.", "It is an altermagnet, of d-wave type. No translation or inversion takes one spin's atoms to the other's, but a twofold rotation does. So the two spins' bands are split, with a sign that changes across two surfaces through Γ. Of the orders that were searched, the best that isn't an altermagnet lies within 0.5 meV per Cu of it, which is too close to rank. That compares the best order of each sort on the structure and k-points of the search's rougher runs, and so leaves out what each gains by relaxing. Some planes of its magnetic atoms lie 4.9 Å apart, and with the spins reversed in every other period across those it would be no altermagnet. With no atom moved, that order lies within 0.5 meV per Cu of it, which is too close to rank. The energy that is given for the best other order counts that one too.", "The splittings leave out spin–orbit coupling, and are between each band and the same band of the other spin at its k-point. The largest splitting found in the top 1 eV of the filled states is 0.31 eV, between −0.65 and −0.34 eV from the valence top, at a point near k = (0.67, 0.22, −0.17). Bands are paired in order of energy, which understates a splitting where they cross. Here k is in the reciprocal axes of the conventional cell."]}, "run_times": {"this_property": ["r²SCAN+U single point, 2 runs (spin-polarised): 10 s (16 atoms, 72 k-points) and 11 s (32 atoms, 36 k-points) on 16 vCPUs (AMD EPYC)."]}}